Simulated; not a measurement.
{"material": "amorphous La₀.₇Al₀.₃O₁.₅ on GaN", "family": "amorphous insulators on GaN and silicon carbide", "design": {"channel": "GaN", "host": "La", "guest": "Al", "share": 0.3, "nitrogen": 0}, "what": "one periodic stack of amorphous La₀.₇Al₀.₃O₁.₅ and GaN(0001), with two interfaces", "formula": "Al12Ga120La28H18N120O69", "method": "Quenched from the melt with the learned potential PET-MAD, and partly relaxed in r²SCAN with the channel's inner planes held. The barriers use this stack's line-up, HSE06 edges for the channel, and dielectric-dependent PBE0 edges for the vibrating glass. The channel is two mirrored halves, whose backs are capped with hydrogen and face each other across a gap.", "check_against_measurements": {"summary": "Barriers for holes were compared with 18 photoemission values from three groups, mostly of simple oxides on GaN. A change of insulator within one group's values was 0.63 eV off, against 1.03 eV for predicting no change, but among the metal oxides alone it was hardly better than predicting no change. Barriers for electrons failed the same check (1.6 eV off, no better than no change), and oxynitrides, the interface's own dipole and the other properties are unchecked.", "properties": {"barrier for holes": {"bar": "missed, with an error in a change of 0.63 eV, where 0.5 was allowed and predicting no change gives 1.03", "least_change_taken_as_resolved": "0.65 eV"}}, "failed": {"barrier for electrons": "an error in a change of 1.63 eV, against a bar of 0.50 and 1.60 for predicting no change"}}, "known_limit": "Against 12 measured cases on GaN and SiC, ten of this method's conduction edges were within about 0.8 eV, as often high as low. MgO's was about 3 eV too low, and that of an oxide of Al and Ti 1.5 eV too high. So a change in the barrier for electrons between insulators was no better than predicting none.", "caveats": ["By our own rule, a cell is partly crystallised if its cations' strongest Bragg peak is over half a perfect crystal's. Glassy ones have 0.15 to 0.4 of it, and some lie between.", "The hybrid's gaps of these glasses can miss those of real films by about 2 eV either way. Silica's is 9.9 eV against a measured 8.9 (Afanas'ev and Stesmans, 2000), and MgO's barriers on GaN are 2.3 eV for holes and 0.1 for electrons, against a measured 1.2 and 2.8 (Supardan and colleagues, 2019)."], "against_photoemission": "This very pair wasn't compared. In the check's La₂O₃ on GaN, the barrier for holes is 0.97 eV below one group's measured value. This design may miss by another amount.", "quench_ps": 13.8, "partly_crystallised": false, "strongest_bragg_peak_of_the_cations": 0.287, "barriers_ev": {"electrons": 1.839, "holes": 0.513}, "r2scan_gap_at_one_k_point_ev": 2.301, "largest_force_left_ev_angstrom": 0.277, "structure_from_learned_potential": {"lattice_angstrom": [[9.567, 5.524, 0.0], [-9.567, 5.524, 0.0], [0.0, 0.0, 47.272]], "sites_fractional": [["Ga", 0.9944, 0.4962, 0.587], ["Ga", 0.1704, 0.8317, 0.5943], ["Ga", 0.0042, 0.9929, 0.5955], ["Ga", 0.1678, 0.3321, 0.5956], ["Ga", 0.3318, 0.6604, 0.5965], ["Ga", 0.3482, 0.1635, 0.5923], ["Ga", 0.51, 0.5015, 0.5927], ["Ga", 0.6654, 0.8461, 0.5971], ["Ga", 0.497, 0.0126, 0.588], ["Ga", 0.6447, 0.3117, 0.5925], ["Ga", 0.8312, 0.6598, 0.5994], ["Ga", 0.8321, 0.1801, 0.5914], ["N", 0.1656, 0.6618, 0.581], ["N", 0.3236, 0.9929, 0.5765], ["N", 0.1731, 0.1648, 0.5831], ["N", 0.3369, 0.4982, 0.5813], ["N", 0.4926, 0.8348, 0.5817], ["N", 0.4972, 0.3335, 0.577], ["N", 0.6748, 0.6802, 0.5824], ["N", 0.8398, 0.009, 0.5824], ["N", 0.6678, 0.1657, 0.5758], ["N", 0.8208, 0.4883, 0.5819], ["N", 0.9984, 0.8243, 0.5816], ["N", 0.0055, 0.3357, 0.5783], ["Ga", 0.1688, 0.6681, 0.5385], ["Ga", 0.3312, 0.9993, 0.5365], ["Ga", 0.1675, 0.1662, 0.5399], ["Ga", 0.3338, 0.4995, 0.5395], ["Ga", 0.4994, 0.8324, 0.5392], ["Ga", 0.4993, 0.3334, 0.537], ["Ga", 0.6692, 0.6698, 0.5402], ["Ga", 0.8341, 0.0004, 0.5398], ["Ga", 0.6676, 0.1673, 0.536], ["Ga", 0.8296, 0.4993, 0.5388], ["Ga", 0.9994, 0.8317, 0.5399], ["Ga", 0.0011, 0.3324, 0.5373], ["N", 0.0, 0.5, 0.5251], ["N", 0.1667, 0.8333, 0.5251], ["N", 0.0, 0.0, 0.5251], ["N", 0.1667, 0.3333, 0.5251], ["N", 0.3333, 0.6667, 0.5251], ["N", 0.3333, 0.1667, 0.5251], ["N", 0.5, 0.5, 0.5251], ["N", 0.6667, 0.8333, 0.5251], ["N", 0.5, 0.0, 0.5251], ["N", 0.6667, 0.3333, 0.5251], ["N", 0.8333, 0.6667, 0.5251], ["N", 0.8333, 0.1667, 0.5251], ["Ga", 0.0, 0.5, 0.4837], ["Ga", 0.1667, 0.8333, 0.4837], ["Ga", 0.0, 0.0, 0.4837], ["Ga", 0.1667, 0.3333, 0.4837], ["Ga", 0.3333, 0.6667, 0.4837], ["Ga", 0.3333, 0.1667, 0.4837], ["Ga", 0.5, 0.5, 0.4837], ["Ga", 0.6667, 0.8333, 0.4837], ["Ga", 0.5, 0.0, 0.4837], ["Ga", 0.6667, 0.3333, 0.4837], ["Ga", 0.8333, 0.6667, 0.4837], ["Ga", 0.8333, 0.1667, 0.4837], ["N", 0.1667, 0.6667, 0.4701], ["N", 0.3333, 1.0, 0.4701], ["N", 0.1667, 0.1667, 0.4701], ["N", 0.3333, 0.5, 0.4701], ["N", 0.5, 0.8333, 0.4701], ["N", 0.5, 0.3333, 0.4701], ["N", 0.6667, 0.6667, 0.4701], ["N", 0.8333, 1.0, 0.4701], ["N", 0.6667, 0.1667, 0.4701], ["N", 0.8333, 0.5, 0.4701], ["N", 0.0, 0.8333, 0.4701], ["N", 1.0, 0.3333, 0.4701], ["Ga", 0.1667, 0.6667, 0.4287], ["Ga", 0.3333, 1.0, 0.4287], ["Ga", 0.1667, 0.1667, 0.4287], ["Ga", 0.3333, 0.5, 0.4287], ["Ga", 0.5, 0.8333, 0.4287], ["Ga", 0.5, 0.3333, 0.4287], ["Ga", 0.6667, 0.6667, 0.4287], ["Ga", 0.8333, 1.0, 0.4287], ["Ga", 0.6667, 0.1667, 0.4287], ["Ga", 0.8333, 0.5, 0.4287], ["Ga", 0.0, 0.8333, 0.4287], ["Ga", 1.0, 0.3333, 0.4287], ["N", 0.0, 0.5, 0.4152], ["N", 0.1667, 0.8333, 0.4152], ["N", 0.0, 0.0, 0.4152], ["N", 0.1667, 0.3333, 0.4152], ["N", 0.3333, 0.6667, 0.4152], ["N", 0.3333, 0.1667, 0.4152], ["N", 0.5, 0.5, 0.4152], ["N", 0.6667, 0.8333, 0.4152], ["N", 0.5, 0.0, 0.4152], ["N", 0.6667, 0.3333, 0.4152], ["N", 0.8333, 0.6667, 0.4152], ["N", 0.8333, 0.1667, 0.4152], ["Ga", 0.0, 0.5, 0.3738], ["Ga", 0.1667, 0.8333, 0.3738], ["Ga", 0.0, 0.0, 0.3738], ["Ga", 0.1667, 0.3333, 0.3738], ["Ga", 0.3333, 0.6667, 0.3738], ["Ga", 0.3333, 0.1667, 0.3738], ["Ga", 0.5, 0.5, 0.3738], ["Ga", 0.6667, 0.8333, 0.3738], ["Ga", 0.5, 0.0, 0.3738], ["Ga", 0.6667, 0.3333, 0.3738], ["Ga", 0.8333, 0.6667, 0.3738], ["Ga", 0.8333, 0.1667, 0.3738], ["N", 0.1667, 0.6667, 0.3602], ["N", 0.3333, 1.0, 0.3602], ["N", 0.1667, 0.1667, 0.3602], ["N", 0.3333, 0.5, 0.3602], ["N", 0.5, 0.8333, 0.3602], ["N", 0.5, 0.3333, 0.3602], ["N", 0.6667, 0.6667, 0.3602], ["N", 0.8333, 1.0, 0.3602], ["N", 0.6667, 0.1667, 0.3602], ["N", 0.8333, 0.5, 0.3602], ["N", 0.0, 0.8333, 0.3602], ["N", 1.0, 0.3333, 0.3602], ["H", 0.3333, 1.0, 0.3387], ["H", 0.1667, 0.1667, 0.3387], ["H", 0.3333, 0.5, 0.3387], ["H", 0.5, 0.8333, 0.3387], ["H", 0.6667, 0.6667, 0.3387], ["H", 0.6667, 0.1667, 0.3387], ["H", 0.8333, 0.5, 0.3387], ["H", 0.0, 0.8333, 0.3387], ["H", 1.0, 0.3333, 0.3387], ["Ga", 0.0036, 0.4998, 0.007], ["Ga", 0.1729, 0.8341, 0.0004], ["Ga", 0.0078, 0.9981, 0.0013], ["Ga", 0.1707, 0.3331, 0.9972], ["Ga", 0.338, 0.6645, 0.9981], ["Ga", 0.3335, 0.1708, 0.0004], ["Ga", 0.5042, 0.5002, 0.9969], ["Ga", 0.6686, 0.8329, 0.0073], ["Ga", 0.5027, 0.0008, 0.0011], ["Ga", 0.6675, 0.3279, 0.9993], ["Ga", 0.839, 0.669, 0.9991], ["Ga", 0.8358, 0.167, 0.0017], ["N", 0.1725, 0.6664, 0.0136], ["N", 0.3364, 0.0025, 0.0135], ["N", 0.1651, 0.1686, 0.0144], ["N", 0.3372, 0.4985, 0.0121], ["N", 0.5006, 0.8318, 0.0141], ["N", 0.5072, 0.3375, 0.0132], ["N", 0.6715, 0.6664, 0.0133], ["N", 0.8382, 0.9995, 0.0137], ["N", 0.6695, 0.1656, 0.0149], ["N", 0.8342, 0.4991, 0.0125], ["N", 0.0043, 0.8305, 0.0145], ["N", 0.0037, 0.3329, 0.0139], ["Ga", 0.1693, 0.6685, 0.0556], ["Ga", 0.3336, 0.0012, 0.0549], ["Ga", 0.167, 0.1678, 0.0551], ["Ga", 0.3339, 0.4992, 0.0537], ["Ga", 0.4983, 0.833, 0.0558], ["Ga", 0.5009, 0.3342, 0.0544], ["Ga", 0.6665, 0.664, 0.0553], ["Ga", 0.8356, 0.0012, 0.0559], ["Ga", 0.6666, 0.1669, 0.0555], ["Ga", 0.8315, 0.4995, 0.0553], ["Ga", 0.0006, 0.8329, 0.0553], ["Ga", 0.0015, 0.332, 0.0557], ["N", 0.0, 0.5, 0.0685], ["N", 0.1667, 0.8333, 0.0685], ["N", 0.0, 0.0, 0.0685], ["N", 0.1667, 0.3333, 0.0685], ["N", 0.3333, 0.6667, 0.0685], ["N", 0.3333, 0.1667, 0.0685], ["N", 0.5, 0.5, 0.0685], ["N", 0.6667, 0.8333, 0.0685], ["N", 0.5, 0.0, 0.0685], ["N", 0.6667, 0.3333, 0.0685], ["N", 0.8333, 0.6667, 0.0685], ["N", 0.8333, 0.1667, 0.0685], ["Ga", 0.0, 0.5, 0.1099], ["Ga", 0.1667, 0.8333, 0.1099], ["Ga", 0.0, 0.0, 0.1099], ["Ga", 0.1667, 0.3333, 0.1099], ["Ga", 0.3333, 0.6667, 0.1099], ["Ga", 0.3333, 0.1667, 0.1099], ["Ga", 0.5, 0.5, 0.1099], ["Ga", 0.6667, 0.8333, 0.1099], ["Ga", 0.5, 0.0, 0.1099], ["Ga", 0.6667, 0.3333, 0.1099], ["Ga", 0.8333, 0.6667, 0.1099], ["Ga", 0.8333, 0.1667, 0.1099], ["N", 0.1667, 0.6667, 0.1234], ["N", 0.3333, 1.0, 0.1234], ["N", 0.1667, 0.1667, 0.1234], ["N", 0.3333, 0.5, 0.1234], ["N", 0.5, 0.8333, 0.1234], ["N", 0.5, 0.3333, 0.1234], ["N", 0.6667, 0.6667, 0.1234], ["N", 0.8333, 1.0, 0.1234], ["N", 0.6667, 0.1667, 0.1234], ["N", 0.8333, 0.5, 0.1234], ["N", 0.0, 0.8333, 0.1234], ["N", 1.0, 0.3333, 0.1234], ["Ga", 0.1667, 0.6667, 0.1648], ["Ga", 0.3333, 1.0, 0.1648], ["Ga", 0.1667, 0.1667, 0.1648], ["Ga", 0.3333, 0.5, 0.1648], ["Ga", 0.5, 0.8333, 0.1648], ["Ga", 0.5, 0.3333, 0.1648], ["Ga", 0.6667, 0.6667, 0.1648], ["Ga", 0.8333, 1.0, 0.1648], ["Ga", 0.6667, 0.1667, 0.1648], ["Ga", 0.8333, 0.5, 0.1648], ["Ga", 0.0, 0.8333, 0.1648], ["Ga", 1.0, 0.3333, 0.1648], ["N", 0.0, 0.5, 0.1784], ["N", 0.1667, 0.8333, 0.1784], ["N", 0.0, 0.0, 0.1784], ["N", 0.1667, 0.3333, 0.1784], ["N", 0.3333, 0.6667, 0.1784], ["N", 0.3333, 0.1667, 0.1784], ["N", 0.5, 0.5, 0.1784], ["N", 0.6667, 0.8333, 0.1784], ["N", 0.5, 0.0, 0.1784], ["N", 0.6667, 0.3333, 0.1784], ["N", 0.8333, 0.6667, 0.1784], ["N", 0.8333, 0.1667, 0.1784], ["Ga", 0.0, 0.5, 0.2198], ["Ga", 0.1667, 0.8333, 0.2198], ["Ga", 0.0, 0.0, 0.2198], ["Ga", 0.1667, 0.3333, 0.2198], ["Ga", 0.3333, 0.6667, 0.2198], ["Ga", 0.3333, 0.1667, 0.2198], ["Ga", 0.5, 0.5, 0.2198], ["Ga", 0.6667, 0.8333, 0.2198], ["Ga", 0.5, 0.0, 0.2198], ["Ga", 0.6667, 0.3333, 0.2198], ["Ga", 0.8333, 0.6667, 0.2198], ["Ga", 0.8333, 0.1667, 0.2198], ["N", 0.1667, 0.6667, 0.2333], ["N", 0.3333, 1.0, 0.2333], ["N", 0.1667, 0.1667, 0.2333], ["N", 0.3333, 0.5, 0.2333], ["N", 0.5, 0.8333, 0.2333], ["N", 0.5, 0.3333, 0.2333], ["N", 0.6667, 0.6667, 0.2333], ["N", 0.8333, 1.0, 0.2333], ["N", 0.6667, 0.1667, 0.2333], ["N", 0.8333, 0.5, 0.2333], ["N", 0.0, 0.8333, 0.2333], ["N", 1.0, 0.3333, 0.2333], ["H", 0.3333, 1.0, 0.2549], ["H", 0.1667, 0.1667, 0.2549], ["H", 0.3333, 0.5, 0.2549], ["H", 0.5, 0.8333, 0.2549], ["H", 0.6667, 0.6667, 0.2549], ["H", 0.6667, 0.1667, 0.2549], ["H", 0.8333, 0.5, 0.2549], ["H", 0.0, 0.8333, 0.2549], ["H", 1.0, 0.3333, 0.2549], ["Al", 0.1756, 0.4897, 0.6523], ["La", 0.8819, 0.0881, 0.6496], ["O", 0.1895, 0.621, 0.9028], ["La", 0.3148, 0.6781, 0.856], ["O", 0.1526, 0.2107, 0.8976], ["Al", 0.2055, 0.2918, 0.6938], ["O", 0.8729, 0.1676, 0.8627], ["O", 0.5303, 0.5285, 0.9588], ["O", 0.8974, 0.0507, 0.7458], ["La", 0.7926, 0.3962, 0.661], ["O", 0.7951, 0.9026, 0.9186], ["O", 0.6088, 0.7667, 0.7905], ["La", 0.7254, 0.2673, 0.8742], ["O", 0.8559, 0.9793, 0.7997], ["O", 0.2563, 0.2538, 0.7267], ["O", 0.6528, 0.903, 0.6336], ["O", 0.7663, 0.961, 0.6943], ["O", 0.8317, 0.7671, 0.7611], ["O", 0.9353, 0.6593, 0.838], ["O", 0.6646, 0.1308, 0.7776], ["O", 0.0641, 0.5111, 0.849], ["La", 0.9955, 0.6278, 0.8852], ["O", 0.2322, 0.8621, 0.6312], ["O", 0.6689, 0.1175, 0.912], ["La", 0.807, 0.7528, 0.8179], ["O", 0.8267, 0.1585, 0.963], ["La", 0.6884, 0.9218, 0.8796], ["O", 0.8498, 0.3726, 0.7139], ["O", 0.1468, 0.3424, 0.959], ["O", 0.0432, 0.519, 0.665], ["Al", 0.148, 0.5036, 0.7884], ["La", 0.4804, 0.2852, 0.9325], ["La", 0.7155, 0.1419, 0.7255], ["O", 0.3147, 0.6348, 0.8018], ["La", 0.8162, 0.154, 0.8124], ["O", 0.3246, 0.2138, 0.9643], ["La", 0.1243, 0.2125, 0.766], ["O", 0.9946, 0.9731, 0.6346], ["O", 0.4688, 0.0344, 0.7372], ["Al", 0.367, 0.8859, 0.7158], ["O", 0.8778, 0.6386, 0.6361], ["Al", 0.7674, 0.8893, 0.7669], ["O", 0.4903, 0.4743, 0.9051], ["Al", 0.9317, 0.0233, 0.7108], ["O", 0.1956, 0.4577, 0.7561], ["O", 0.2593, 0.7698, 0.7421], ["Al", 0.4406, 0.0377, 0.8446], ["O", 0.0206, 0.8224, 0.9113], ["Al", 0.6113, 0.8197, 0.7093], ["O", 0.3242, 0.63, 0.6354], ["La", 0.4611, 0.8889, 0.7785], ["O", 0.6677, 0.2959, 0.9606], ["La", 0.7081, 0.6625, 0.9222], ["O", 0.3883, 0.0517, 0.8094], ["O", 0.3497, 0.2847, 0.7958], ["O", 0.5774, 0.3762, 0.7489], ["O", 0.4674, 0.8301, 0.6963], ["Al", 0.6754, 0.1457, 0.9485], ["La", 0.5363, 0.4659, 0.8585], ["La", 0.4567, 0.5407, 0.7799], ["La", 0.0757, 0.8444, 0.746], ["O", 0.5867, 0.0144, 0.8416], ["O", 0.6096, 0.1506, 0.682], ["Al", 0.0246, 0.835, 0.9486], ["La", 0.3579, 0.8569, 0.9272], ["O", 0.5229, 0.0038, 0.9627], ["La", 0.057, 0.8206, 0.6639], ["O", 0.8153, 0.2377, 0.628], ["O", 0.1673, 0.826, 0.9617], ["O", 0.6033, 0.6597, 0.7081], ["La", 0.4412, 0.2139, 0.7057], ["O", 0.2938, 0.94, 0.6895], ["O", 0.0179, 0.9806, 0.9626], ["O", 0.1728, 0.1076, 0.8388], ["O", 0.7591, 0.4779, 0.8946], ["O", 0.1472, 0.0144, 0.7801], ["O", 0.6957, 0.7159, 0.8628], ["O", 0.0173, 0.9312, 0.7067], ["La", 0.3136, 0.5115, 0.9277], ["O", 0.334, 0.2858, 0.6733], ["La", 0.7455, 0.5664, 0.7247], ["O", 0.7875, 0.3602, 0.8244], ["La", 0.0892, 0.5283, 0.7162], ["O", 0.1238, 0.3335, 0.6331], ["O", 0.6263, 0.8836, 0.7444], ["La", 0.1926, 0.0238, 0.8835], ["O", 0.339, 0.4828, 0.8556], ["O", 0.498, 0.2094, 0.8586], ["O", 0.8639, 0.6889, 0.9604], ["O", 0.9853, 0.6692, 0.7114], ["Al", 0.2598, 0.1062, 0.8079], ["La", 0.4638, 0.949, 0.653], ["O", 0.0212, 0.186, 0.6931], ["La", 0.1206, 0.2897, 0.8527], ["O", 0.3514, 0.0605, 0.9152], ["La", 0.584, 0.2948, 0.7919], ["O", 0.4729, 0.7663, 0.8968], ["O", 0.3005, 0.8946, 0.8622], ["O", 0.3483, 0.6803, 0.9599], ["O", 0.0214, 0.555, 0.7883], ["O", 0.5695, 0.4799, 0.6273], ["O", 0.4979, 0.1532, 0.6173], ["Al", 0.9505, 0.5215, 0.8226], ["O", 0.0665, 0.3281, 0.8042], ["La", 0.4887, 0.5256, 0.6653], ["La", 0.9847, 0.1293, 0.9334], ["O", 0.6275, 0.4313, 0.6866], ["O", 0.2395, 0.4645, 0.6859], ["O", 0.6162, 0.5215, 0.8095]]}, "structure_after_r2scan": {"lattice_angstrom": [[9.567, 5.524, 0.0], [-9.567, 5.524, 0.0], [0.0, 0.0, 47.272]], "sites_fractional": [["Ga", 0.9934, 0.4956, 0.5883], ["Ga", 0.1688, 0.8329, 0.5944], ["Ga", 0.0022, 0.9946, 0.5959], ["Ga", 0.1664, 0.333, 0.5955], ["Ga", 0.3309, 0.6613, 0.5962], ["Ga", 0.3472, 0.164, 0.5926], ["Ga", 0.5077, 0.5016, 0.5928], ["Ga", 0.6642, 0.8473, 0.5969], ["Ga", 0.4965, 0.0126, 0.5879], ["Ga", 0.6451, 0.3115, 0.5926], ["Ga", 0.8302, 0.6619, 0.5996], ["Ga", 0.831, 0.1806, 0.5913], ["N", 0.164, 0.6623, 0.581], ["N", 0.3233, 0.9939, 0.5765], ["N", 0.1723, 0.1658, 0.5831], ["N", 0.3354, 0.4988, 0.581], ["N", 0.4916, 0.8351, 0.5813], ["N", 0.4973, 0.3339, 0.5772], ["N", 0.6732, 0.6805, 0.5823], ["N", 0.8385, 0.0098, 0.582], ["N", 0.6668, 0.1658, 0.5755], ["N", 0.8207, 0.4895, 0.5821], ["N", 0.9974, 0.8266, 0.5815], ["N", 0.0044, 0.3361, 0.5782], ["Ga", 0.1682, 0.6678, 0.5389], ["Ga", 0.3311, 0.9994, 0.5367], ["Ga", 0.1676, 0.1664, 0.5402], ["Ga", 0.3336, 0.4995, 0.5396], ["Ga", 0.499, 0.8323, 0.5394], ["Ga", 0.4994, 0.3334, 0.5374], ["Ga", 0.6692, 0.67, 0.5404], ["Ga", 0.8341, 0.0008, 0.54], ["Ga", 0.6674, 0.1673, 0.536], ["Ga", 0.8298, 0.4993, 0.5393], ["Ga", 0.9993, 0.8321, 0.5401], ["Ga", 0.0012, 0.333, 0.5376], ["N", 0.0, 0.5, 0.5251], ["N", 0.1667, 0.8333, 0.5251], ["N", 0.0, 0.0, 0.5251], ["N", 0.1667, 0.3333, 0.5251], ["N", 0.3333, 0.6667, 0.5251], ["N", 0.3333, 0.1667, 0.5251], ["N", 0.5, 0.5, 0.5251], ["N", 0.6667, 0.8333, 0.5251], ["N", 0.5, 0.0, 0.5251], ["N", 0.6667, 0.3333, 0.5251], ["N", 0.8333, 0.6667, 0.5251], ["N", 0.8333, 0.1667, 0.5251], ["Ga", 0.0, 0.5, 0.4837], ["Ga", 0.1667, 0.8333, 0.4837], ["Ga", 0.0, 0.0, 0.4837], ["Ga", 0.1667, 0.3333, 0.4837], ["Ga", 0.3333, 0.6667, 0.4837], ["Ga", 0.3333, 0.1667, 0.4837], ["Ga", 0.5, 0.5, 0.4837], ["Ga", 0.6667, 0.8333, 0.4837], ["Ga", 0.5, 0.0, 0.4837], ["Ga", 0.6667, 0.3333, 0.4837], ["Ga", 0.8333, 0.6667, 0.4837], ["Ga", 0.8333, 0.1667, 0.4837], ["N", 0.1667, 0.6667, 0.4701], ["N", 0.3333, 1.0, 0.4701], ["N", 0.1667, 0.1667, 0.4701], ["N", 0.3333, 0.5, 0.4701], ["N", 0.5, 0.8333, 0.4701], ["N", 0.5, 0.3333, 0.4701], ["N", 0.6667, 0.6667, 0.4701], ["N", 0.8333, 1.0, 0.4701], ["N", 0.6667, 0.1667, 0.4701], ["N", 0.8333, 0.5, 0.4701], ["N", 0.0, 0.8333, 0.4701], ["N", 1.0, 0.3333, 0.4701], ["Ga", 0.1667, 0.6667, 0.4287], ["Ga", 0.3333, 1.0, 0.4287], ["Ga", 0.1667, 0.1667, 0.4287], ["Ga", 0.3333, 0.5, 0.4287], ["Ga", 0.5, 0.8333, 0.4287], ["Ga", 0.5, 0.3333, 0.4287], ["Ga", 0.6667, 0.6667, 0.4287], ["Ga", 0.8333, 1.0, 0.4287], ["Ga", 0.6667, 0.1667, 0.4287], ["Ga", 0.8333, 0.5, 0.4287], ["Ga", 0.0, 0.8333, 0.4287], ["Ga", 1.0, 0.3333, 0.4287], ["N", 0.0, 0.5, 0.4152], ["N", 0.1667, 0.8333, 0.4152], ["N", 0.0, 0.0, 0.4152], ["N", 0.1667, 0.3333, 0.4152], ["N", 0.3333, 0.6667, 0.4152], ["N", 0.3333, 0.1667, 0.4152], ["N", 0.5, 0.5, 0.4152], ["N", 0.6667, 0.8333, 0.4152], ["N", 0.5, 0.0, 0.4152], ["N", 0.6667, 0.3333, 0.4152], ["N", 0.8333, 0.6667, 0.4152], ["N", 0.8333, 0.1667, 0.4152], ["Ga", 0.0, 0.5, 0.3738], ["Ga", 0.1667, 0.8333, 0.3738], ["Ga", 0.0, 0.0, 0.3738], ["Ga", 0.1667, 0.3333, 0.3738], ["Ga", 0.3333, 0.6667, 0.3738], ["Ga", 0.3333, 0.1667, 0.3738], ["Ga", 0.5, 0.5, 0.3738], ["Ga", 0.6667, 0.8333, 0.3738], ["Ga", 0.5, 0.0, 0.3738], ["Ga", 0.6667, 0.3333, 0.3738], ["Ga", 0.8333, 0.6667, 0.3738], ["Ga", 0.8333, 0.1667, 0.3738], ["N", 0.1667, 0.6667, 0.3602], ["N", 0.3333, 1.0, 0.3602], ["N", 0.1667, 0.1667, 0.3602], ["N", 0.3333, 0.5, 0.3602], ["N", 0.5, 0.8333, 0.3602], ["N", 0.5, 0.3333, 0.3602], ["N", 0.6667, 0.6667, 0.3602], ["N", 0.8333, 1.0, 0.3602], ["N", 0.6667, 0.1667, 0.3602], ["N", 0.8333, 0.5, 0.3602], ["N", 0.0, 0.8333, 0.3602], ["N", 1.0, 0.3333, 0.3602], ["H", 0.3333, 1.0, 0.3387], ["H", 0.1667, 0.1667, 0.3387], ["H", 0.3333, 0.5, 0.3387], ["H", 0.5, 0.8333, 0.3387], ["H", 0.6667, 0.6667, 0.3387], ["H", 0.6667, 0.1667, 0.3387], ["H", 0.8333, 0.5, 0.3387], ["H", 0.0, 0.8333, 0.3387], ["H", 1.0, 0.3333, 0.3387], ["Ga", 0.0027, 0.5, 0.006], ["Ga", 0.1698, 0.8346, 0.0003], ["Ga", 0.0057, 0.9996, 0.0011], ["Ga", 0.1691, 0.3325, 0.9957], ["Ga", 0.3355, 0.6634, 0.9962], ["Ga", 0.3313, 0.1702, 0.0003], ["Ga", 0.5036, 0.5003, 0.9968], ["Ga", 0.6673, 0.8333, 0.0068], ["Ga", 0.5007, 0.0008, 0.0003], ["Ga", 0.6665, 0.3284, 0.9995], ["Ga", 0.8368, 0.6698, 0.9982], ["Ga", 0.8334, 0.1672, 0.0022], ["N", 0.1714, 0.667, 0.0131], ["N", 0.3348, 0.0023, 0.0135], ["N", 0.1638, 0.1693, 0.0143], ["N", 0.3354, 0.4986, 0.0115], ["N", 0.4985, 0.8313, 0.0134], ["N", 0.5055, 0.3367, 0.0134], ["N", 0.6707, 0.6675, 0.0134], ["N", 0.8365, 0.9999, 0.014], ["N", 0.6667, 0.1651, 0.0151], ["N", 0.8338, 0.5006, 0.0123], ["N", 0.0018, 0.8314, 0.0144], ["N", 0.0024, 0.3333, 0.0138], ["Ga", 0.1692, 0.6683, 0.055], ["Ga", 0.3335, 0.0013, 0.0546], ["Ga", 0.1667, 0.1682, 0.0547], ["Ga", 0.3334, 0.4992, 0.0531], ["Ga", 0.4977, 0.8328, 0.0551], ["Ga", 0.5006, 0.3341, 0.0542], ["Ga", 0.6667, 0.6643, 0.055], ["Ga", 0.8353, 0.001, 0.0557], ["Ga", 0.666, 0.1667, 0.0554], ["Ga", 0.8317, 0.4999, 0.0548], ["Ga", 0.0002, 0.833, 0.0549], ["Ga", 0.0017, 0.3324, 0.0552], ["N", 0.0, 0.5, 0.0685], ["N", 0.1667, 0.8333, 0.0685], ["N", 0.0, 0.0, 0.0685], ["N", 0.1667, 0.3333, 0.0685], ["N", 0.3333, 0.6667, 0.0685], ["N", 0.3333, 0.1667, 0.0685], ["N", 0.5, 0.5, 0.0685], ["N", 0.6667, 0.8333, 0.0685], ["N", 0.5, 0.0, 0.0685], ["N", 0.6667, 0.3333, 0.0685], ["N", 0.8333, 0.6667, 0.0685], ["N", 0.8333, 0.1667, 0.0685], ["Ga", 0.0, 0.5, 0.1099], ["Ga", 0.1667, 0.8333, 0.1099], ["Ga", 0.0, 0.0, 0.1099], ["Ga", 0.1667, 0.3333, 0.1099], ["Ga", 0.3333, 0.6667, 0.1099], ["Ga", 0.3333, 0.1667, 0.1099], ["Ga", 0.5, 0.5, 0.1099], ["Ga", 0.6667, 0.8333, 0.1099], ["Ga", 0.5, 0.0, 0.1099], ["Ga", 0.6667, 0.3333, 0.1099], ["Ga", 0.8333, 0.6667, 0.1099], ["Ga", 0.8333, 0.1667, 0.1099], ["N", 0.1667, 0.6667, 0.1234], ["N", 0.3333, 1.0, 0.1234], ["N", 0.1667, 0.1667, 0.1234], ["N", 0.3333, 0.5, 0.1234], ["N", 0.5, 0.8333, 0.1234], ["N", 0.5, 0.3333, 0.1234], ["N", 0.6667, 0.6667, 0.1234], ["N", 0.8333, 1.0, 0.1234], ["N", 0.6667, 0.1667, 0.1234], ["N", 0.8333, 0.5, 0.1234], ["N", 0.0, 0.8333, 0.1234], ["N", 1.0, 0.3333, 0.1234], ["Ga", 0.1667, 0.6667, 0.1648], ["Ga", 0.3333, 1.0, 0.1648], ["Ga", 0.1667, 0.1667, 0.1648], ["Ga", 0.3333, 0.5, 0.1648], ["Ga", 0.5, 0.8333, 0.1648], ["Ga", 0.5, 0.3333, 0.1648], ["Ga", 0.6667, 0.6667, 0.1648], ["Ga", 0.8333, 1.0, 0.1648], ["Ga", 0.6667, 0.1667, 0.1648], ["Ga", 0.8333, 0.5, 0.1648], ["Ga", 0.0, 0.8333, 0.1648], ["Ga", 1.0, 0.3333, 0.1648], ["N", 0.0, 0.5, 0.1784], ["N", 0.1667, 0.8333, 0.1784], ["N", 0.0, 0.0, 0.1784], ["N", 0.1667, 0.3333, 0.1784], ["N", 0.3333, 0.6667, 0.1784], ["N", 0.3333, 0.1667, 0.1784], ["N", 0.5, 0.5, 0.1784], ["N", 0.6667, 0.8333, 0.1784], ["N", 0.5, 0.0, 0.1784], ["N", 0.6667, 0.3333, 0.1784], ["N", 0.8333, 0.6667, 0.1784], ["N", 0.8333, 0.1667, 0.1784], ["Ga", 0.0, 0.5, 0.2198], ["Ga", 0.1667, 0.8333, 0.2198], ["Ga", 0.0, 0.0, 0.2198], ["Ga", 0.1667, 0.3333, 0.2198], ["Ga", 0.3333, 0.6667, 0.2198], ["Ga", 0.3333, 0.1667, 0.2198], ["Ga", 0.5, 0.5, 0.2198], ["Ga", 0.6667, 0.8333, 0.2198], ["Ga", 0.5, 0.0, 0.2198], ["Ga", 0.6667, 0.3333, 0.2198], ["Ga", 0.8333, 0.6667, 0.2198], ["Ga", 0.8333, 0.1667, 0.2198], ["N", 0.1667, 0.6667, 0.2333], ["N", 0.3333, 1.0, 0.2333], ["N", 0.1667, 0.1667, 0.2333], ["N", 0.3333, 0.5, 0.2333], ["N", 0.5, 0.8333, 0.2333], ["N", 0.5, 0.3333, 0.2333], ["N", 0.6667, 0.6667, 0.2333], ["N", 0.8333, 1.0, 0.2333], ["N", 0.6667, 0.1667, 0.2333], ["N", 0.8333, 0.5, 0.2333], ["N", 0.0, 0.8333, 0.2333], ["N", 1.0, 0.3333, 0.2333], ["H", 0.3333, 1.0, 0.2549], ["H", 0.1667, 0.1667, 0.2549], ["H", 0.3333, 0.5, 0.2549], ["H", 0.5, 0.8333, 0.2549], ["H", 0.6667, 0.6667, 0.2549], ["H", 0.6667, 0.1667, 0.2549], ["H", 0.8333, 0.5, 0.2549], ["H", 0.0, 0.8333, 0.2549], ["H", 1.0, 0.3333, 0.2549], ["Al", 0.1714, 0.494, 0.6519], ["La", 0.874, 0.0891, 0.6507], ["O", 0.1708, 0.6257, 0.902], ["La", 0.3036, 0.6929, 0.8539], ["O", 0.131, 0.2318, 0.8982], ["Al", 0.1977, 0.2973, 0.6942], ["O", 0.8398, 0.1645, 0.8592], ["O", 0.54, 0.5285, 0.9594], ["O", 0.8825, 0.0527, 0.7463], ["La", 0.7862, 0.3972, 0.6618], ["O", 0.7829, 0.8988, 0.9149], ["O", 0.5792, 0.7382, 0.7833], ["La", 0.7158, 0.2844, 0.8737], ["O", 0.8056, 0.9596, 0.8], ["O", 0.266, 0.283, 0.7273], ["O", 0.6502, 0.9078, 0.6328], ["O", 0.7602, 0.9493, 0.694], ["O", 0.82, 0.7679, 0.7589], ["O", 0.9168, 0.6618, 0.8341], ["O", 0.6471, 0.1319, 0.7773], ["O", 0.0374, 0.5077, 0.8477], ["La", 0.9955, 0.6547, 0.8813], ["O", 0.2268, 0.8669, 0.6312], ["O", 0.6842, 0.1347, 0.9117], ["La", 0.7703, 0.7356, 0.8148], ["O", 0.8154, 0.1526, 0.964], ["La", 0.6695, 0.9222, 0.8767], ["O", 0.8407, 0.3801, 0.7139], ["O", 0.1361, 0.3407, 0.9582], ["O", 0.0376, 0.5219, 0.664], ["Al", 0.1367, 0.5099, 0.7876], ["La", 0.4842, 0.2992, 0.934], ["La", 0.7029, 0.1442, 0.7262], ["O", 0.2902, 0.6451, 0.8032], ["La", 0.8081, 0.1617, 0.8092], ["O", 0.3193, 0.2109, 0.9644], ["La", 0.1116, 0.2179, 0.7644], ["O", 0.9891, 0.9784, 0.6348], ["O", 0.457, 0.0459, 0.736], ["Al", 0.3604, 0.8927, 0.716], ["O", 0.8734, 0.6447, 0.6363], ["Al", 0.7466, 0.8826, 0.7652], ["O", 0.4762, 0.4719, 0.9046], ["Al", 0.9235, 0.0246, 0.7119], ["O", 0.1896, 0.4684, 0.7553], ["O", 0.2494, 0.7736, 0.7416], ["Al", 0.4063, 0.0202, 0.8424], ["O", 0.0276, 0.8453, 0.9112], ["Al", 0.5996, 0.8182, 0.7097], ["O", 0.3219, 0.6329, 0.635], ["La", 0.4502, 0.8716, 0.781], ["O", 0.6681, 0.299, 0.961], ["La", 0.698, 0.6619, 0.9208], ["O", 0.3533, 0.0428, 0.8081], ["O", 0.3244, 0.2782, 0.7929], ["O", 0.5623, 0.3839, 0.7494], ["O", 0.4596, 0.8344, 0.6963], ["Al", 0.67, 0.1474, 0.948], ["La", 0.501, 0.4661, 0.8561], ["La", 0.4447, 0.5133, 0.7677], ["La", 0.0701, 0.8489, 0.7478], ["O", 0.5112, 0.9424, 0.8358], ["O", 0.6104, 0.1546, 0.6808], ["Al", 0.0189, 0.8415, 0.9482], ["La", 0.342, 0.8577, 0.9267], ["O", 0.5161, 0.0055, 0.9618], ["La", 0.0536, 0.8279, 0.6648], ["O", 0.814, 0.2418, 0.6274], ["O", 0.1606, 0.8316, 0.9618], ["O", 0.5795, 0.6516, 0.7117], ["La", 0.4311, 0.2156, 0.7051], ["O", 0.2891, 0.9447, 0.6887], ["O", 0.008, 0.9844, 0.9624], ["O", 0.1691, 0.1304, 0.8406], ["O", 0.7595, 0.4962, 0.8942], ["O", 0.1086, 0.0125, 0.7821], ["O", 0.6606, 0.7076, 0.8598], ["O", 0.0275, 0.9505, 0.7089], ["La", 0.2864, 0.505, 0.9222], ["O", 0.3186, 0.2821, 0.6729], ["La", 0.7427, 0.5665, 0.7247], ["O", 0.7669, 0.359, 0.8229], ["La", 0.0838, 0.5372, 0.7159], ["O", 0.1212, 0.3384, 0.6327], ["O", 0.6161, 0.895, 0.7432], ["La", 0.197, 0.0529, 0.8853], ["O", 0.3089, 0.4897, 0.8614], ["O", 0.4884, 0.1973, 0.8552], ["O", 0.8598, 0.694, 0.9596], ["O", 0.9801, 0.6791, 0.7101], ["Al", 0.2325, 0.106, 0.8082], ["La", 0.4577, 0.953, 0.6533], ["O", 0.0126, 0.1908, 0.695], ["La", 0.0945, 0.3001, 0.8526], ["O", 0.3673, 0.08, 0.9136], ["La", 0.5569, 0.281, 0.7922], ["O", 0.4577, 0.7792, 0.8958], ["O", 0.2595, 0.8938, 0.8625], ["O", 0.338, 0.675, 0.9581], ["O", 0.0007, 0.5487, 0.7861], ["O", 0.5593, 0.4816, 0.6278], ["O", 0.4973, 0.1526, 0.6172], ["Al", 0.9296, 0.5203, 0.8204], ["O", 0.055, 0.332, 0.8024], ["La", 0.4789, 0.5247, 0.6663], ["La", 0.9607, 0.1233, 0.9323], ["O", 0.6186, 0.4335, 0.6865], ["O", 0.2334, 0.469, 0.6855], ["O", 0.5854, 0.5058, 0.8078]]}, "definitions": "The barrier for holes is the channel's valence edge less the insulator's, and that for electrons is the insulator's conduction edge less the channel's. By our own rule, the glass's valence edge passes over one filled level for every 20 anions, which in oxides usually puts it 0.2 to 0.7 eV under the highest, and with nitrogen can put it further. Its conduction edge passes over up to as many empty levels that are spread over fewer than ten atoms.", "run_times": ["r²SCAN and HSE06 on the channel's crystal (4 atoms): 11 s on 16 vCPUs (Intel Xeon).", "melt, quench and vibrations of the glass with PET-MAD, 6 runs (100 atoms): 1,392 to 1,941 s each on 4 vCPUs (AMD EPYC).", "r²SCAN relaxation of the glass in the DFT code, 6 runs (100 atoms): 110 to 1,092 s each on 16 vCPUs (AMD EPYC, Intel Xeon).", "levels of the glass in the DFT code, once with HSE06 and twice with dielectric-dependent PBE0, 6 runs (100 atoms): 223 to 820 s each on 16 vCPUs (AMD EPYC, Intel Xeon).", "melt and quench of the insulator on the channel with PET-MAD, 10 runs (277 atoms): 650 to 2,382 s each on 16 vCPUs (AMD EPYC, Intel Xeon).", "r²SCAN relaxation of the stack in the DFT code, 10 runs (367 atoms): 335 to 1,178 s each on 16 vCPUs (AMD EPYC, Intel Xeon)."]}